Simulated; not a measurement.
{"formula": "RhGeTe", "space_group": "Pbca", "property": "point defect", "of": {"defect": "O on Te's site"}, "method": {"name": "r²SCAN supercell at one k-point, searched from several starting structures in PBEsol, corrected for its size, and set against HSE06's band edges", "program": "VASP 6.6.1, with our DFT code for the band edges and the permittivity, and pydefect 0.10.1 for the correction", "known_error": "This sort of defect wasn't checked systematically, but donors' levels deeper than 0.1 eV were 0.4 eV from measured ones on average, and anion vacancies' 0.6 eV; formation energies were 0.5 eV off for Schottky and Frenkel pairs, nearly all in halides, and a like calculation of neutral oxygen vacancies was 0.8 eV off."}, "notes": ["Charges from +2 to −2 were calculated, in a supercell of 96 atoms whose images lie 12.8 Å apart. There, at one mean-value k-point, away from Γ, VASP relaxed 19 defect structures with PBEsol, and then, with r²SCAN, the best at each charge that the defect held. A relaxation stops, often at its first step in the second functional, once it is predicted to gain under 4 meV more in the first or 8 meV in the second, and that gain is counted. One that runs out of steps may have up to 50 meV left. The size correction (after Kumagai and Oba) uses a static permittivity of 26 to 29 by axis, from our DFT code's perturbation theory with r²SCAN. That functional gives this crystal a direct gap of only 0.49 eV, so the permittivity is a rough one, from a coarse k-mesh that avoids the points of high symmetry.", "O₂ is taken as no richer than at 1000 K and 1 bar, and all else is at 0 K."], "caution": "The crystal's structure or ground state is in some doubt; see the notes after the results.", "values": {"host_band_gap_eV": 0.66, "stable_charges": [0], "transition_levels": [], "formation_energy_with_fermi_level_at_valence_band_top_eV": {"+2": 3.74, "+1": 3.55, "0": 2.81, "-1": 3.6, "-2": 4.63}, "formation_energy_with_fermi_level_in_mid_gap_eV": 2.81, "growth_for_these_energies": {"favours_the_defect": "most", "chemical_potentials_from_elements_at_0_K_eV": {"O": -2.43, "Te": -0.44}, "in_equilibrium_with": ["solid RhGe from the Materials Project", "solid RhTe₂ (structure by analogy)", "solid GeO₂ from the Materials Project"]}}, "structure": {"cell": {"a": 6.39, "b": 6.423, "c": 11.611}, "sites": [["Rh", "8c", 0.0035, 0.1126, 0.1105], ["Ge", "8c", 0.1549, 0.7322, 0.5699], ["Te", "8c", 0.1161, 0.5022, 0.8261]], "relaxed_in": "r²SCAN", "starting_structure": "a calculated one from the Materials Project"}, "ground_state": {"method": "r²SCAN", "program": "our DFT code", "energy_above_hull_meV_per_atom": 0, "magnetic_order": "none"}, "notes_on_the_results": {"notes": ["Aligned by the mean electrostatic potential, HSE06's valence-band top lies 0.21 eV below r²SCAN's, and its conduction-band bottom 0.08 eV above r²SCAN's, whose gap is 0.37 eV with the supercell's settings. These values leave out spin–orbit coupling, which hardly changes the ground state's gap. Unless it is said below, a deep level stays put while those edges move, so its depth changes by that edge's shift.", "The defect is neutral at every Fermi level, with no level in the gap. No negative state was found to be stable in the gap (though the crossing (0/−1) lies only 0.13 eV inside the conduction band).", "At a charge of 0, it has 2 Ge at 1.93 to 2.03 Å and 2 Rh at 2.71 Å, where Te had 3 Rh at 2.70 Å and 1 Ge at 2.73 Å (of which 1 Rh is now 3.75 Å away), and lies 1.0 Å off the site.", "At a charge of −2 it or the atoms near it can rearrange, but the best such structure that was found misses being stable by 0.50 eV where it comes nearest: it has 1 Ge at 1.85 Å and 2 Rh at 2.23 to 2.88 Å, where Te had 3 Rh at 2.70 Å and 1 Ge at 2.73 Å (of which 1 Rh is now 3.45 Å away), and lies 0.8 Å off the site.", "At a charge of +2, +1 and −1, where it isn't stable, the last carriers may be the band's own, which only so small a cell holds near the defect. An electron that might trap itself beside it wasn't sought. Only the nearest neighbours are listed, so longer bonds may be left out.", "The remaining notes are on the crystal's structure and ground state.", "The ground state's band edges weren't searched for again with spin–orbit coupling, so its gap with that may be too wide.", "In r²SCAN, a gap as narrow as this crystal's is often half the real one, or less."]}, "run_times": {"this_property": ["Our DFT code, r²SCAN single point (24 atoms, 18 k-points): 15 s on 4 vCPUs (Intel Xeon 6975P-C).", "Our DFT code, HSE06 single point with band energies (24 atoms, 54 k-points, bands at 5 k-points): 7.0 min on 32 vCPUs (AMD EPYC).", "Our DFT code, HSE06 single point (24 atoms, 54 k-points): 3.8 min on 32 vCPUs (AMD EPYC).", "Our DFT code, r²SCAN single point with band energies (24 atoms, 75 k-points, bands at 4 k-points): 35 s on 4 vCPUs (Intel Xeon 6975P-C).", "Our DFT code, r²SCAN DFPT permittivity and Born charges with their ground state (24 atoms, 18 k-points): 9.4 min on 16 vCPUs (AMD EPYC).", "Our DFT code, r²SCAN DFPT Γ-point phonons with their ground state (24 atoms, 18 k-points): 90 min on 16 vCPUs (AMD EPYC).", "pydefect, finite-size charge corrections, 20 runs: 2 to 4 s each on 4 vCPUs (AMD EPYC), summing to 55 s.", "Its runs, timed or not, include those on the perfect crystal, and any on an element, but not those behind its hull of competing phases."]}}